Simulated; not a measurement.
{"formula": "Ir2Cu3Zn3", "space_group": "Pmmm", "property": "optical response and colour of a metal", "method": {"name": "r²SCAN", "program": "dft", "known_error": "In our tests on 21 metals, its reflectance near 633 nm missed the measured one by 4 percentage points in the median, but by 19 to 28 in copper, TiN and AuAl₂, and in an earlier test by 38 in VN."}, "notes": ["The spectrum is that of independent particles, without local fields or spin–orbit coupling. The free electrons' damping isn't calculated, but taken as 0.1 eV. The transitions between bands are smeared by 0.1 eV, and their lifetimes, which would smooth peaks and dips, are left out.", "A reflectance is a flat surface's at normal incidence, and the colour is that of its mirror reflection in daylight. They and ε are means over polarisations. The film is free-standing and has that mean ε, and the sunlight is AM1.5G. The sphere is far smaller than the wavelength, and a value for a range is a mean over photon energy.", "r²SCAN puts the filled d bands of Cu too high, so any transitions from them begin too low, in a true metal by some tenths of an eV.", "The lowest plasmon is taken as the first energy at which ε₁ rises through zero with an ε₂ under 2, or under 5 if that zero is sharp. The strongest peak of energy loss can lie far higher. Over 8 eV ε₁ often grazes zero, so the plasmon can be many eV wide, and another zero could have counted. Its energy hasn't been tested against measurement."], "values": {"unscreened_plasma_energy_of_free_electrons_eV": 5.8, "least_unscreened_plasma_energy_over_polarisations_eV": 4.21, "polarisation_of_plasmon_and_onset": "along a", "lowest_plasmon_eV": 14.68, "interband_onset_eV": null, "reflectance_percent": {"450 nm": 49, "550 nm": 54, "633 nm": 56, "650 nm": 56}, "permittivity_at_633_nm": {"ε1": -0.46, "ε2": 16}, "interband_ε2": {"0.5 eV": 34, "0.75 eV": 28, "1 eV": 20, "1.25 eV": 17, "1.5 eV": 19, "2 eV": 16, "3 eV": 15, "5 eV": 7.1}, "plasmonic_quality_−ε1/ε2_at_633_nm": 0.03, "colour_CIELAB": {"L*": 78, "a*": 0, "b*": 4, "C*": 4}, "sunlight_absorbed_by_an_opaque_piece_percent": 39, "daylight_through_a_10_nm_film_percent": 27, "width_of_hyperbolic_range_eV": 0.0, "absorption_of_a_small_sphere_in_water_um2_per_um3": {"400 to 700 nm": 18, "700 to 1350 nm": 5.2}, "mean_interband_ε2_from_800_to_2500_nm": 23}, "structure": {"cell": {"a": 4.054, "b": 4.095, "c": 6.2}, "sites": [["Ir", "2q", 0, 0, 0.2495], ["Cu", "1e", 0, 0.5, 0], ["Cu", "2t", 0.5, 0.5, 0.2434], ["Zn", "1b", 0.5, 0, 0], ["Zn", "1d", 0.5, 0, 0.5], ["Zn", "1g", 0, 0.5, 0.5]], "relaxed_in": "r²SCAN", "starting_structure": "a calculated one from the Alexandria database"}, "ground_state": {"method": "r²SCAN", "program": "dft", "energy_above_hull_meV_per_atom": 11, "magnetic_order": "none"}, "notes_on_the_results": {"notes": ["The free electrons' plasma energy is 5.80 eV (6.7 along a, 6.2 along b and 4.2 along c). The plasmon is given for light polarised along a, where the crystal conducts best. That polarisation's ε₁ first rises through zero at 4.08 eV, but with an ε₂ of 6.3 that is too damped to count as a plasmon. The lowest zero that is sharp, or has little loss, is the plasmon at 14.68 eV.", "Up to 8 eV, the mean ε₂ of the transitions between bands has a local peak of 7.8 at 5.4 eV. For light polarised along a, the ε₂ of the transitions between bands is already over 1 at 0.3 eV, the lowest energy that is looked at, so no onset is given. A clear window, in which it stays under 1 just above the plasmon, is looked for only where the plasmon lies under 5 eV.", "At 633 nm, by axis, ε is −8.6 + 15i along a, −4.0 + 12i along b and 11 + 22i along c. Depending on the polarisation, it reflects 63% along a, 53% along b and 51% along c, a contrast of 12 points.", "The absorption of a small sphere of it in water has no strong, clear peak between 0.5 and 5 eV, but rises to 49 μm² per μm³ by 5 eV. The sphere's plasmon needs ε₁ near −3.5 and a small ε₂.", "From 0.84 eV to 2.92 eV, ε₁ is negative for one polarisation and positive for another, and that is the widest of several such stretches. But to count as hyperbolic it has to be larger in size than ε₂ in both, and no such range is 0.05 eV wide. Within that stretch it comes nearest at 1.20 eV, where ε is −24 + 21i along a, −22 + 18i along b and 13 + 19i along c."]}, "run_times": {"this_property": ["r²SCAN single point with independent-particle optics (8 atoms, 560 k-points, 280-point k-mesh for the optics, 111 bands, k·p interpolation between the k-points): 88 s on 4 vCPUs (AMD EPYC)."]}}